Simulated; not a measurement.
{"formula": "Cu2MgSnTe4", "space_group": "I-4", "property": "surface energy and band edges", "of": {"face": "(1 1 0)", "terminations": ["Te, with CuMg at 0.14 Å beneath it as cut", "Te, with CuSn at 0.13 Å beneath it as cut"]}, "method": {"name": "r²SCAN+rVV10 on a slab, with HSE06 for the band edges that are marked so", "program": "dft", "known_error": "In our tests on ten faces, ionisation energies were on average 0.4 eV off in HSE06 and 0.8 in r²SCAN, and up to 1.1 and 1.7 too low (MgO), and seven faces' affinities 0.3 and 0.4 eV off on average, and up to 0.9 and 1.2; the surface energy is untested."}, "notes": ["The band edges given are the crystal's own.", "The surface stress is rough: in our test on one face of a metal, it went from 0.8 to 1.9 N/m with the mesh and the thickness.", "The cut breaks 3.7 Cu–Te (2.56 to 2.58 Å), 1.9 Mg–Te (2.77 Å) and 1.9 Sn–Te (2.80 Å) bonds per nm², for the two new faces together.", "The slab's two sides differ, so its energy and stress are their means, and any pair of numbers is in the order of the terminations.", "The slab is bare and stoichiometric. A learned potential (PET-OMat) chose its cut and starting positions, from which r²SCAN+rVV10 relaxed it, with its middle held. A reconstruction may have been missed.", "The remaining notes are on the crystal's structure and ground state.", "The ground state's two gaps alone don't show whether spin–orbit coupling has inverted the bands.", "r²SCAN+rVV10 puts Cu's and Ag's filled d levels too high, so such a compound's gap is typically 0.6 to 1.1 eV too narrow, and can close.", "With spin–orbit coupling a gap in r²SCAN+rVV10 is usually too narrow, unless the bands are inverted, so it needn't be nearer the real one than the gap without."], "caution": "Some of these results are doubtful; see the notes after them.", "structure": {"cell": {"a": 6.178, "c": 12.358}, "sites": [["Cu", "2a", 0, 0, 0], ["Cu", "2c", 0, 0.5, 0.25], ["Mg", "2b", 0, 0, 0.5], ["Sn", "2d", 0, 0.5, 0.75], ["Te", "8g", 0.2196, 0.2509, 0.1233]], "relaxed_in": "r²SCAN+rVV10", "starting_structure": "a calculated one from the Open Quantum Materials Database", "slab": {"atoms": 40, "thickness_A": 21.8, "surface_cell": {"a": 7.57, "b": 7.57, "gamma": 109.5}}}, "values": {"mean_surface_energy_J_per_m2": 0.53, "ionisation_energy_eV": [5.25, 5.1], "electron_affinity_eV": [5.04, 4.89], "ionisation_energy_hse06_eV": [5.73, 5.2], "electron_affinity_hse06_eV": [5.01, 4.49], "work_function_eV": [5.26, 5.1], "mean_tensile_surface_stress_averaged_over_directions_N_per_m": 0.4, "outer_atoms_move_out_from_slab_middle_A": [{"Te": -0.08}, {"Te": 0.19}]}, "ground_state": {"method": "r²SCAN+rVV10", "program": "dft", "energy_above_hull_meV_per_atom": 30, "magnetic_order": "none"}, "notes_on_the_results": {"notes": ["The slab has no gap, because its faces have states of their own or charge passes between them. Moments or a larger reconstruction could open a gap and lower the energy.", "HSE06 was run on a mesh that is coarse for a slab with no gap, so its band edges are less sure.", "The values leave out spin–orbit coupling, which takes the crystal's gap from 0.21 to 0.06 eV, and can move both band edges. If it inverts the bands, the real face may have states that cross the gap.", "Another cut of this face gives 0.61 J/m², as the mean of its two sides."]}, "run_times": {"this_property": ["The learned potential PET-OMat, first guess at the structure, which DFT may not use (8 atoms): 7 s on 4 vCPUs (AMD EPYC).", "The learned potential PET-OMat, screening and relaxations of candidate slabs, 5 runs (at most 128 atoms): from 56 s (1 face) to 3.6 min (14 faces) on 16 vCPUs, summing to 9.4 min.", "r²SCAN+rVV10 single point, 44 runs: from 15 s (16 atoms, 90 k-points) to 6.3 min (80 atoms, 32 k-points, cell with vacuum) on 16 vCPUs, summing to 67 min.", "r²SCAN+rVV10 single point, 5 runs (8 atoms): from 22 s (140 k-points) to 40 s (150 k-points) on 4 vCPUs, summing to 2.5 min.", "r²SCAN+rVV10 relaxation in a fixed cell, 14 runs (cell with vacuum): from 26 s (24 atoms, 9 k-points, 5 steps) to 7.3 min (80 atoms, 15 k-points, 11 steps) on 16 vCPUs, summing to 29 min.", "r²SCAN+rVV10 single point with band energies, 2 runs (bands at 17 k-points, cell with vacuum): 2.5 min (40 atoms, 45 k-points) and 3.8 min (64 atoms, 15 k-points) on 16 vCPUs (AMD EPYC).", "r²SCAN+rVV10 single point with band energies (8 atoms, 75 k-points, bands at 1 k-point): 11 s on 4 vCPUs (AMD EPYC).", "HSE06 single point with band energies (8 atoms, 75 k-points, bands at 2 k-points): 18 s on 16 vCPUs (AMD EPYC).", "HSE06 single point (8 atoms, 75 k-points): 53 s on 16 vCPUs (AMD EPYC).", "HSE06 single point with band energies (8 atoms, 75 k-points, bands at 3 k-points): 40 s on 16 vCPUs (AMD EPYC).", "HSE06 single point, 5 runs (cell with vacuum): from 1.7 min (24 atoms, 9 k-points) to 7.9 min (48 atoms, 6 k-points) on 16 vCPUs (AMD EPYC), summing to 21 min.", "Together these used 36 vCPU-hours.", "These runs were for 9 cuts of its faces together."]}}